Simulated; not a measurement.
{"formula": "Rb2NpSi3O9", "space_group": "P6_3/m", "property": "band gap", "method": {"name": "HSE06, without phonons or spin–orbit coupling", "program": "dft", "known_error": "We have no test on such magnets, and in our tests on four magnetic dioxides of actinides HSE06 missed the measured gap by 0.3 eV on average."}, "notes": ["Spin–orbit coupling, which is left out, splits a partly filled f shell, and may change this gap markedly.", "The remaining notes are on the crystal's structure and ground state.", "A partly filled 5f shell has several states in r²SCAN, and a calculation can end in one that is up to 0.1 eV per atom above the lowest, with another gap and another ranking of the magnetic orders.", "The ground state's moments on neptunium are the spins alone, without the orbital moments that spin–orbit coupling brings. The real moments on neptunium, and their order, may be quite different, or they may vanish.", "r²SCAN puts the filled 5f levels of neptunium too high and the empty ones too low, so the real gap may be much wider than r²SCAN's, as it was by 1.5 to 2 eV in our tests of three dioxides.", "r²SCAN can choose the wrong magnetic order, or give one to a crystal that really has none."], "caution": "The crystal's structure or ground state is in some doubt; see the notes after the results.", "structure": {"cell": {"a": 7.22, "c": 10.528}, "sites": [["Rb", "4f", "1/3", "2/3", 0.0573], ["Np", "2b", 0, 0, 0], ["Si", "6h", 0.3964, 0.1328, 0.25], ["O", "6h", 0.4921, 0.3933, 0.25], ["O", "12i", 0.0292, 0.7605, 0.6206]], "relaxed_in": "r²SCAN", "starting_structure": "a guess, made by putting other elements into another crystal's structure, and relaxing or resizing it with learned potentials"}, "values": {"band_gap_eV": 4.0, "gap_type": "direct", "valence_top_at": "M", "conduction_bottom_at": "M", "least_direct_gap_eV": 4.0, "band_gap_with_spin_orbit_eV": null}, "ground_state": {"method": "r²SCAN", "program": "dft", "energy_above_hull_meV_per_atom": 0, "band_gap_eV": 1.92, "band_gap_with_spin_orbit_eV": 1.78, "magnetic_order": "ferromagnetic", "kind_of_order_is_decided_in_this_method": false}, "notes_on_the_results": {"notes": ["Both edges belong to the majority spin.", "HSE06 with spin–orbit coupling isn't set up here for magnets. The change that the coupling makes in r²SCAN would leave a gap of 3.87 eV, but what it does to this partly filled shell there needn't hold in HSE06.", "The remaining notes are on the crystal's structure and ground state.", "The magnetic order is undecided, since the lowest states are too close to rank with confidence."]}, "run_times": {"this_property": ["HSE06 single point with band energies, 2 runs (30 atoms, 18 k-points, bands at 7 k-points, spin-polarised): 20 to 22 min each on 16 vCPUs.", "PBEsol+U single point, 2 runs (30 atoms, 8 k-points, spin-polarised): 33 s to 4.1 min each on 4 vCPUs (Intel Xeon).", "PBEsol+U single point (30 atoms, 8 k-points, spin-polarised): 2.5 min on 16 vCPUs (Intel Xeon).", "PBEsol+U search for the lowest filling of the orbitals (30 atoms, 8 k-points, spin-polarised, light settings): 6.3 min on 4 vCPUs (Intel Xeon).", "Together these used 13 vCPU-hours."]}}